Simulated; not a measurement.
{"formula": "Ta3SiN4", "space_group": "Pm-3m", "property": "Bader charges", "method": {"name": "r²SCAN, with Bader's analysis of the density", "program": "our DFT code", "known_error": "In our tests on over 100 crystals, our DFT code's and VASP's mean charges of an element differed by 0.01 e in the median, and by about 0.3 e at most, in perchlorates, where our DFT code's match a calculation with all the electrons."}, "notes": ["Sites are numbered by element in the order of the structure's list, and are given only where an element's atoms differ by 0.05 e or more.", "A Bader charge is not an oxidation state: in a salt it's usually smaller, and in an alloy it also counts how the atoms share the space.", "Our own script averages the atoms' charges, and gives any maximum of the density on a bond between two like atoms of a non-metal or metalloid to those atoms.", "Electrons between the atoms, as in an electride, count as an atom's unless the density has a maximum there.", "The values leave out spin–orbit coupling."], "structure": {"cell": {"a": 4.391}, "sites": [["Ta", "3c", 0, 0.5, 0.5], ["Si", "1a", 0, 0, 0], ["N", "1b", 0.5, 0.5, 0.5], ["N", "3d", 0.5, 0, 0]], "relaxed_in": "r²SCAN", "starting_structure": "an ordered model of a disordered alloy, made by putting other elements into a structure from the Materials Project or the Crystallography Open Database and relaxing it with the learned potential PET-OMat"}, "values": {"mean_charges_e": {"Ta": 2.03, "Si": 1.47, "N": -1.89}, "charges_of_unlike_sites_e": {"N1": -1.98, "N2": -1.86}, "mean_basin_volumes_Å3": {"Ta": 10.9, "Si": 8.8, "N": 10.8}}, "ground_state": {"method": "r²SCAN", "program": "our DFT code", "energy_above_hull_meV_per_atom": 782, "magnetic_order": "none"}, "run_times": {"this_property": ["Our DFT code, r²SCAN single point with Bader charges (8 atoms, 11×11×11 k-mesh): 9 s on 4 vCPUs (AMD EPYC)."]}}